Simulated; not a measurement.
{"formula": "MgTiZnIn", "space_group": "Pmmm", "property": "magnetic moments under pressure", "method": {"name": "r²SCAN, from cells of slightly less and more volume with the shape and atoms relaxed, at 0 K", "program": "dft", "known_error": "In our tests of r²SCAN on three strongly magnetic metals, the net moment's fall with pressure was within 12% of the measured one in two of them, but three times too small in YFe₂, and in 29 crystals whose d ln m/d ln V was 1 or more, another meta-GGA found no magnetic order in half, and typically differed by a factor of two in the rest."}, "notes": ["The remaining notes are on the crystal's structure and ground state.", "r²SCAN can give a metal moments that are too large, or that the real one lacks, and can choose the wrong order."], "values": {"log_moment_slope_with_log_volume": 1.99, "hydrostatic_bulk_modulus_GPa": 79.5}, "structure": {"cell": {"a": 4.088, "b": 4.173, "c": 4.234}, "sites": [["Mg", "1a", 0, 0, 0], ["Ti", "1g", 0, 0.5, 0.5], ["Zn", "1f", 0.5, 0.5, 0], ["In", "1d", 0.5, 0, 0.5]], "relaxed_in": "r²SCAN", "starting_structure": "a calculated one from the Alexandria database"}, "ground_state": {"method": "r²SCAN", "program": "dft", "energy_above_hull_meV_per_atom": 37, "magnetic_order": "antiferromagnetic"}, "notes_on_the_results": {"notes": ["With 2% less and more volume (steps of 0.02 in ln V), and the shape and atoms relaxed, in the same magnetic order, the pressure changes by +1.66 and −1.52 GPa, which is a bulk modulus of 79.5 GPa. Each 1% of volume changes a by 0.29%, b by 0.33% and c by 0.39%.", "The integral of the spin density's size, which is 0.31 μB per atom, changes by −3.93% when squeezed and by +4.03% when stretched, so d ln m/d ln V is 1.99."]}, "run_times": {"this_property": ["r²SCAN relaxation in a fixed cell, 6 runs (8 atoms, 600 k-points, spin-polarised, 1 step): 12 to 17 s each on 16 vCPUs (AMD EPYC), summing to 84 s."]}}